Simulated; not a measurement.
{"film": "amorphous In–Ga oxide (In:Ga = 1:1)", "defect": "one added H", "method": "Plane-wave PAW DFT in VASP 6.6.1, with the potentials In_d, Ga_d_GW, Zn, O and H, at 450 eV, in a periodic amorphous cell of about 72 metal atoms, made self-consistent at the one k-point (¼, ¼, ¼). Each run begins with a rough one in PBEsol, which in a charged cell gives a BRMIX warning, as it starts from neutral atoms. Every run is a single point at a structure that r²SCAN relaxed in our DFT code, in a cell that a learned potential had quenched. A defect's structure is a minimum from a search about one site. It needn't be the lowest there, nor its charge the stable one. The cell has one defect for about 100 O, and a uniform background cancels any charge. Its O are matched to the perfect film's by the least movement, which also names any vacant site, and a distance from the defect is from the nearest of that site and its H. r²SCAN and LAK are meta-GGAs, and HSE06 is a screened hybrid. A quadrupole coupling, as NMR sees it, is C_Q = eQV_zz/h, where V_zz is the largest principal value in size of the electric field gradient at the nucleus, with the atoms at rest and no spin. η is that tensor's asymmetry, from 0 to 1, and near 1 the sign of C_Q means little. Q is 2.85783 for ²H, −25.58 for ¹⁷O, 772 for ¹¹⁵In, 107 for ⁷¹Ga and 122 for ⁶⁷Zn, in mb (Pyykkö, Mol. Phys. 116, 1328, 2018), the last good to 8%. The cores are frozen, so their polarisation is left out. The atoms described are any H, any hydroxyl's O, the nearest metal to any H on metal and, where electrons are trapped, the nearby metal or pair of metals whose spheres gain most s electrons in r²SCAN. Beside an H, those must also match the metals that hold the electrons in our DFT code. If that leaves no O or no metal, the most changed one is added, which is that within 4 Å whose 1s level the defect moves most, up or down. In, Ga and Zn count as bonded to O within 2.65, 2.35 and 2.5 Å, and to H within 2.45, 2.2 and 2.25, and H to O within 1.3.", "film's_making": "The film is modelled by 8 cubic, periodic and stoichiometric cells of 180 atoms, with no surface and no hydrogen of their own. A learned potential cooled each from a melt, at 10 K/ps from 1,900 to 700 K, at no pressure. r²SCAN relaxed the cells to zero pressure, though a cube keeps a shear stress of about 1 GPa, and aged them: it put a vacancy (neutral, and +2) or a proton at each O, or a hydride beside each metal atom, relaxed, undid that and relaxed again, and kept any form that was over 0.04 eV lower with no O–O or metal–metal bond. A wider search can still find lower ones. A sputtered or ALD film isn't made so, and its structure may differ.", "known_errors": "Against PySCF's r²SCAN with all electrons in 11 small molecules, the gradients at In, Ga and Zn were on average 10 to 12% too small with the usual potentials, and 2 to 4% with semicore ones, which free the next s and p shells. With either they were about 4% too small at O, and 3% too large at H. In four cells of amorphous InGaZnO₄, semicore potentials raised In's by 10%, Ga's by 9% and Zn's by 4%. No value here is corrected for that. In five defects' cells with the usual potentials, a cutoff of 600 eV or four k-points moved an element's in r²SCAN by under 1% on average. No larger cell was tried, and no second code has repeated a film.", "lab_check": "Against seven measured couplings of Zn, Ga and O in crystalline oxides and hydroxides, r²SCAN's median miss was 20%, which misses our bar of 15%, LAK's 20% and HSE06's 18%. r²SCAN's were 20 to 26% too small at three Ga, 43% at the one Zn, and up to 17% too large at three O. With semicore potentials, which we tried afterwards, its median miss was 18%. We found none at In or H, or in a film.", "series": "Quadrupole couplings: added H atoms in amorphous In–Ga oxide (In:Ga = 1:1)", "cell": {"name": "cell 1, site 163", "atoms_with_no_defect": "In36 Ga36 O108", "side_Å": 13.14, "film's_density_g/cm³": 6.02}, "charge": "−1", "hydrogen_is": "a hydroxyl", "atoms_within_4_Å_of_the_defect_or_described_below,_by_their_numbers_in_this_cell,_xyz_in_Å": "H 180: 0.00 0.00 0.00; O 75: -0.77 0.07 0.60; O 153: 1.71 -0.91 -0.35; O 163: 0.72 1.42 -1.52; In 7: -1.29 2.08 1.05; In 30: 0.01 -0.54 2.64; Ga 46: 2.07 -0.11 -2.04; In 3: 2.83 0.54 0.71; In 21: -0.45 -2.42 -1.68; In 2: -1.97 -2.19 0.75; O 96: 0.59 -0.96 -2.89; O 87: 0.17 -2.54 1.94; O 104: -0.28 1.56 2.84; O 121: 2.08 -0.23 2.50; In 6: 1.64 -2.83 0.46; Ga 42: 1.30 3.00 -0.67; In 8: -2.76 0.01 -1.87; O 170: 2.09 2.49 0.93; O 144: -2.67 1.96 -0.78; Ga 53: -0.24 1.86 -3.03; O 136: -0.33 3.62 0.08; O 120: -2.24 -1.28 2.67; O 157: -3.70 -0.41 0.03; O 150: 3.40 1.16 -1.20; O 76: -2.28 -1.87 -2.61; O 167: -1.73 0.92 -3.45", "about_this_form": ["Its H is bonded as at charge +1, and metals nearby trap the two further electrons. Except in Ga-rich films with no In, such forms nearly always lie over their site's form at +1 in HSE06, even with the Fermi level at the conduction edge."], "nuclei": [{"nucleus": "²H of atom 180", "is": "a hydroxyl's H", "neighbours_(and_how_many_O_each_metal_has)": "nearest O at 0.979 and 1.97 Å; its O has In at 2.13 Å (5 O), In at 2.26 Å (6 O), In at 2.56 Å (6 O)", "C_Q_MHz": {"r²SCAN": 0.254, "LAK": 0.253, "HSE06": 0.255}, "η": {"r²SCAN": 0.04, "LAK": 0.04, "HSE06": 0.04}}, {"nucleus": "¹⁷O of atom 75", "is": "a hydroxyl's O", "neighbours_(and_how_many_O_each_metal_has)": "In at 2.13 Å (5 O), In at 2.26 Å (6 O), In at 2.56 Å (6 O); H at 0.979 Å", "from_the_defect_Å": 0.98, "in_the_perfect_film": "In at 2.08 Å (5 O), In at 2.14 Å (6 O), In at 2.18 Å (6 O)", "moved_from_there_Å": 0.32, "in_the_perfect_film_in_r²SCAN": {"C_Q_MHz": 4.43, "η": 0.33}, "C_Q_MHz": {"r²SCAN": -5.26, "LAK": -5.58, "HSE06": -5.27}, "η": {"r²SCAN": 0.48, "LAK": 0.42, "HSE06": 0.52}}, {"nucleus": "¹¹⁵In of atom 2", "is": "a metal with a share of the trapped electrons", "neighbours": "O at 2.15, 2.23, 2.31, 2.48, 2.56 and 2.58 Å; nearest metal In at 2.87 Å", "from_the_defect_Å": 3.04, "in_the_perfect_film": "O at 2.11, 2.18, 2.19, 2.22, 2.23 and 2.25 Å; nearest metal In at 3.01 Å", "moved_from_there_Å": 0.43, "s_electrons_gained_in_r²SCAN": 0.14, "in_the_perfect_film_in_r²SCAN": {"C_Q_MHz": -142, "η": 0.86}, "C_Q_MHz": {"r²SCAN": -319, "LAK": -335, "HSE06": -338}, "η": {"r²SCAN": 0.33, "LAK": 0.31, "HSE06": 0.33}}, {"nucleus": "¹¹⁵In of atom 21", "is": "a metal with a share of the trapped electrons", "neighbours": "O at 2.12, 2.16, 2.20 and 2.24 Å; nearest metal In at 2.87 Å", "from_the_defect_Å": 2.98, "in_the_perfect_film": "O at 2.08, 2.09, 2.10, 2.18 and 2.19 Å; nearest metal In at 2.95 Å", "moved_from_there_Å": 0.75, "s_electrons_gained_in_r²SCAN": 0.1, "in_the_perfect_film_in_r²SCAN": {"C_Q_MHz": 234, "η": 0.33}, "C_Q_MHz": {"r²SCAN": 164, "LAK": 166, "HSE06": 171}, "η": {"r²SCAN": 0.26, "LAK": 0.3, "HSE06": 0.25}}], "other_atoms_within_4_Å": {"columns": "the atom (and its neighbours), its distance from the defect in Å, C_Q in MHz in the perfect film in r²SCAN, the same here in r²SCAN, LAK and HSE06, and η here in r²SCAN", "rows": ["O 153 (In2Ga) 1.97 4.98 -3.84 -3.59 -4.01 0.83", "O 163 (Ga3) 2.20 4.65 4.26 4.01 4.40 0.22", "In 7 (5 O) 2.67 -205 -189 -188 -202 0.76", "In 30 (6 O) 2.69 149 -133 -133 -142 0.39", "Ga 46 (5 O) 2.91 16.0 20.0 20.1 20.8 0.45", "In 3 (5 O) 2.97 266 289 286 302 0.58", "O 96 (In2Ga) 3.11 5.28 5.20 4.90 5.38 0.59", "O 87 (In3Ga) 3.20 1.45 3.19 2.91 3.50 0.39", "O 104 (In2Ga) 3.25 4.99 5.25 4.87 5.48 0.36", "O 121 (In3) 3.26 4.57 4.72 4.29 5.01 0.53", "In 6 (5 O) 3.31 263 177 175 186 0.64", "Ga 42 (4 O) 3.34 -15.3 -16.4 -16.4 -17.0 0.35", "In 8 (5 O) 3.34 82 137 134 145 0.56", "O 170 (In2Ga) 3.38 4.81 4.32 4.11 4.47 0.64", "O 144 (In3Ga) 3.41 -1.78 -1.74 -1.64 -1.84 0.53", "Ga 53 (4 O) 3.56 -13.8 -15.4 -15.4 -16.0 0.39", "O 136 (InGa2) 3.63 5.80 5.87 5.60 6.03 0.30", "O 120 (In4) 3.72 -1.32 -1.15 -0.98 -1.29 0.60", "O 157 (In4) 3.72 -1.95 -1.83 -1.71 -1.88 0.60", "O 150 (In2Ga) 3.79 3.80 4.01 3.78 4.15 0.72", "O 76 (In3, was In4) 3.94 1.36 3.14 -2.91 3.42 0.96", "O 167 (InGa2) 3.97 6.31 6.26 5.89 6.45 0.34"]}, "run_times": ["r²SCAN ground state, with core levels and field gradients, in VASP, 2 runs (180 to 181 atoms): 686 to 832 s each on 16 vCPUs (AMD EPYC).", "LAK ground state, with core levels and field gradients, in VASP (181 atoms): 1,003 s on 16 vCPUs (AMD EPYC).", "HSE06 ground state, with core levels and field gradients, in VASP (181 atoms): 2,872 s on 16 vCPUs (Intel Xeon)."]}